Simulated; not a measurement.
{"formula": "Ca2Mg2Zn", "space_group": "Cmc2_1", "property": "plasma frequency and Fermi velocity", "method": {"name": "r²SCAN", "program": "The DFT code and BoltzTraP2 26.3.1", "known_error": "In our tests on 28 metals, its plasma frequencies missed the measured ones by 13% in the median and were mostly too high, most of all in the magnets Fe and FeSn, at 1.7 and 2.6 times the measured."}, "notes": ["BoltzTraP2 interpolated the bands from 978 irreducible k-points. The sums over the Fermi surface are at 300 K, without spin–orbit coupling. The plasma frequency is Drude's, unscreened. All electrons are taken to have one mean free path λ, which isn't calculated. Correlations that make electrons heavier are left out."], "structure": {"cell": {"a": 4.815, "b": 10.589, "c": 10.54}, "sites": [["Ca", "4a", 0, 0.098, 0], ["Ca", "4a", 0, 0.2019, 0.337], ["Mg", "4a", 0, 0.1723, 0.653], ["Mg", "4a", 0, 0.4888, 0.7455], ["Zn", "4a", 0, 0.3939, 0.007]], "relaxed_in": "r²SCAN", "starting_structure": "a calculated one from the Alexandria database"}, "values": {"plasma_frequency_eV": 3.44, "rms_fermi_velocity_1e5_m_per_s": 4.54, "resistivity_times_mean_free_path_1e-16_ohm_m2": 20.2, "lowest_plasma_frequency_eV": 2.18, "highest_plasma_frequency_eV": 4.03, "resistivity_times_mean_free_path_along_best_axis_1e-16_ohm_m2": 14.7, "resistivity_times_mean_free_path_along_worst_axis_1e-16_ohm_m2": 46.4}, "ground_state": {"method": "r²SCAN", "program": "dft", "energy_above_hull_meV_per_atom": 53, "magnetic_order": "none"}, "notes_on_the_results": {"notes": ["The plasma frequency is 4.03 eV along a, 3.81 along c and 2.18 along b, with a root mean square of 3.44. On their own k-mesh, these sums have 0.59 states per eV and atom at the Fermi level.", "The resistivity times λ is 14.7 × 10⁻¹⁶ Ω m² along a, 17.0 along c and 46.4 along b, with a harmonic mean of 20.2."]}, "run_times": {"this_property": ["r²SCAN single point with band energies, 7 runs (10 atoms, 180 k-points): from 12 s (bands at 144 k-points) to 69 s (bands at 978 k-points) on 16 vCPUs, summing to 4.3 min.", "BoltzTraP2, band interpolation and Boltzmann transport, 4 runs (10 atoms, 7 bands): from 3 s (65 irreducible k-points) to 7 s (978 irreducible k-points) on 4 vCPUs (AMD EPYC), summing to 17 s.", "Together these used 71 vCPU-minutes."]}}